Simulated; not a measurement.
{"property": "core-level binding energies and their shifts (XPS)", "surface": "hydroxylated monoclinic HfO₂(001), with 7.6 bridging OH per nm²", "species": "What this step leaves on the surface.", "step": "Later ligand exchange, on hydroxylated monoclinic HfO₂(001), with 7.6 bridging OH per nm²: first Hf(NMe₂)₄ binds at O–H and loses NMe₂ as HNMe₂; then the grafted group loses NMe₂ as HNMe₂ to another O–H; and in this step the grafted group loses NMe₂ as HNMe₂ to another O–H", "equation": "O–H* + (O)₂Hf(NMe₂)₂* → (O)₃Hf(NMe₂)* + HNMe₂", "notation": "A star marks what is bound to the surface. The atoms before a grafted atom count the surface's hydrogens that its ligands have taken, and it may be bonded to more. NMe₂ is dimethylamido.", "molecules": ["Hf(NMe₂)₄, tetrakis(dimethylamido)hafnium (TDMAH)", "HNMe₂, dimethylamine"], "structure_from": "r²SCAN+rVV10 in our DFT code relaxed it, after a search with a learned potential. In that functional the step's energy is +0.85 eV, where a negative one is downhill. That doesn't show that the step occurs, and the product may have lower forms.", "series": ["Core levels after a step on several surfaces: first Hf(NMe₂)₄ binds at X–H and loses NMe₂ as HNMe₂; then the grafted group loses NMe₂ as HNMe₂ to another X–H; and in this step the grafted group loses NMe₂ as HNMe₂ to another X–H, changing the surface", "Core levels after a step on hydroxylated monoclinic HfO₂(001), with 7.6 bridging OH per nm²: first M(NMe₂)₄ binds at O–H and loses NMe₂ as HNMe₂; then the grafted group loses NMe₂ as HNMe₂ to another O–H; and in this step the grafted group loses NMe₂ as HNMe₂ to another O–H, changing the central atom M", "Core levels after a step on hydroxylated monoclinic HfO₂(001), with 7.6 bridging OH per nm²: first HfL₄ binds at O–H and loses L as HL; then the grafted group loses L as HL to another O–H; and in this step the grafted group loses L as HL to another O–H, changing the ligand L", "Core levels after a step on hydroxylated monoclinic HfO₂(001), with 7.6 bridging OH per nm²: Hf(NMe₂)₄ loses one NMe₂ after another, the first as it arrives from the gas, changing the number of ligands already lost"], "slab": "The slab was cut from the bulk crystal, with 4 trilayers, of which the lowest is held. Water was split on it, at places that were sought with the learned potential PET-MAD and ranked in r²SCAN+rVV10. Its back has the same ending, which is held too. Here its cell has 72 O, 33 Hf, 19 H, 2 C and N in all, on 1.06 nm², which makes 0.95 of the added species per nm².", "definition": "A binding energy is the energy that takes one electron out of that atom's core shell, with the other electrons relaxed and the nuclei held, as in the main line of an X-ray photoelectron spectrum (XPS). It counts from the clean face's vacuum level, with the substrate's own lines held where they are on the clean face, as spectra are aligned in practice. A measured spectrum counts from the sample's Fermi level, and so lies several eV lower, so it's the distances between the lines here, the substrate's included, that compare with one. A shift is this line less the other, so that a positive one is a higher binding energy. Its initial-state part is the change in the depth of the shell's Kohn–Sham level without a hole, and its final-state part is the rest, which is negative where the hole is better screened. Satellites, multiplets and vibrations are left out.", "method": "Plane-wave PAW DFT in VASP 6.6.1, in r²SCAN, HSE06 and PBEsol, all on that one structure, with a cutoff of 450 eV, real-space projectors, Gaussian smearing of 0.05 eV, the Γ point, and the Coulomb kernel cut off across the vacuum. The PAW files are O, Hf_sv_GW, H, C and N_GW. Each energy is the difference of two self-consistent total energies, with and without the hole (ΔSCF). The hole is spherical and has no spin, and the rest of the core is frozen. The runs have no spin. The electron leaves the slab. Our own classical correction turns the thin slab, with a hole in every cell, into a thick solid with one hole. It treats the hole as a charge in a layered dielectric (after Komsa and Pasquarello, Phys. Rev. Lett. 110, 095505, 2013), whose permittivity is the slab's own answer to a field in r²SCAN. With a hole the bands' fillings are held, with few or no empty bands, so VASP's warnings of too few bands and of their order are expected. The energy is minimised until a step gains under 3 meV, or for at most 16 steps (twice, if those still gain over 30), in PBEsol from the ground state's orbitals, and then in each other functional from the last one's. That aims at the state which grows out of the ground state, though where the hole pulls an empty level down, electrons can drift into it. Charges are Bader's, from critic2, and count the hole's own. They're only a rough guide to a shift, since a hole makes its atom's basin swell, and the border between two atoms of one element moves easily. So a species' gain of Bader electrons overstates what the hole draws from the slab, most of all where its atom is bonded to the surface. A bond here is a distance within about 0.4 Å of the sum of two covalent radii.", "scale": "The calculation gives only differences, so each functional is made to match one measured line of each element, which no shift depends on: Hf 4f7/2 at 14.2 eV from the Fermi level in hafnium (as given by the X-Ray Data Booklet), with HSE06 made to match r²SCAN on HfCl4 gas instead; N 1s at 405.52 eV in NH3 gas (as given by Jana and Herbert, 2023); C 1s at 290.84 eV in CH4 gas (as given by Wang and Chong, 2025); O 1s at 539.9 eV in H2O gas (as given by Ozaki et al., 2016). ", "known_errors": "Our lab check was on OH, water and small molecules on oxides, half of them on TiO₂. r²SCAN missed 14 measured shifts between two lines of one element in one sample by 0.30 eV on average, or 11% of their mean size (HSE06 by 0.31 eV and PBEsol by 0.29 eV), and by 1.1 at most, and had the right sign in 14 of the 14 of 0.2 eV or more. It missed 4 distances between lines of unlike elements by 0.34 eV on average, or 0.16% (HSE06 by 0.26 eV and PBEsol by 0.53 eV), and by 0.5 at most. That met our own marks. It had no case like this one, with such a species on this sort of substrate, so these values' errors may be larger. A transition metal's own line in a compound is less sure: r²SCAN missed 6 measured shifts of Ti, Cr, Fe and Co between gases by 0.45 eV on average, or 18% (HSE06 by 0.30 eV). The scale of Hf is set in a metallic crystal, and carries over to other materials less well. On such scales r²SCAN's binding energies of gases were off from measurements by -0.1 to +0.1 eV for Sn, -1.2 to -0.3 eV for Ti, -1.1 to -0.3 eV for Cr, +0.3 to +0.4 eV for Fe and +0.2 to +0.9 eV for Co (at most 0.3%), and no other element was tested. A distance between such a line and another element's has that error too, and shifts between like compounds should be surer. On the molecules by which we chose the PAW files, r²SCAN's shifts differed on average from those of all-electron PySCF, whose whole core relaxes, by 0.04 eV for Hf (2%; 3 molecules; 0.25 eV in the final-state part alone), 0.04 eV for N (1%; 8 molecules; 0.02 eV in the final-state part alone), 0.05 eV for C (1%; 10 molecules; 0.03 eV in the final-state part alone) and 0.03 eV for O (2%; 8 molecules; 0.05 eV in the final-state part alone). In tests on a few insulators and semiconductors, a line moved by 0.03 eV on average and 0.16 at most with the holes twice as far apart, at the same coverage (21 holes, in PBEsol); by 0.03 eV on average and 0.10 at most with a thicker slab (9 holes, in PBEsol); by 0.01 eV on average and 0.08 at most with a finer k-mesh (15 holes, in PBEsol); by 0.03 eV on average and 0.13 at most with a cutoff of 600 eV and exact projectors (9 holes, in r²SCAN). Between our thin slabs of one compound, the distance of the substrate's own lines from each other varies by up to about 0.4 eV (0.7 in SrTiO₃). No shift of a surface species from a free molecule was checked against measurements, and such a one also has the error of the face's vacuum level. The lines are for this coverage, and include the field of the species in the other cells. In three PBEsol tests outside metals, a quarter of the coverage moved a line by 0.14 to 0.37 eV, or 14 to 27% of the species' change to the vacuum level. A line also depends on its structure: bonds 0.02 Å shorter moved one molecule's Hf 4f by 0.22 eV.", "substrate": {"about": "Its own lines are of a hole on one atom near the clean slab's middle, which is only 5 Å under its outermost atoms, moved by their initial-state shifts to the mean of that element's atoms there.", "binding_energy_eV": {"Hf 4f7/2": {"r²SCAN": 21.39, "HSE06": 21.39, "PBEsol": 21.0}, "O 1s": {"r²SCAN": 535.3, "HSE06": 535.31, "PBEsol": 535.4}}, "standard_deviation_of_those_atoms'_levels_in_r²SCAN_eV": {"Hf": 0.03, "O": 0.16}, "electronic_permittivity_in_the_slab's_middle_in_r²SCAN": 4.3, "change_of_the_vacuum_level_from_the_clean_face's_in_r²SCAN_eV": 0.06}, "lines": [{"line": "Hf 4f7/2", "atom": "Hf1", "which_is": "Hf in C2H6HfN, bonded to N, and to 4 O of the surface", "atoms_like_it_with_itself": 1, "bond_lengths_ang": {"N": [2.03], "surface O": [1.94, 2.08, 2.08, 2.09]}, "height_over_the_clean_face's_outermost_heavy_atom_ang": 0.9, "binding_energy_eV": {"r²SCAN": 20.44, "HSE06": 20.42, "PBEsol": 20.14}, "shifts": [{"from": "the substrate's own line", "eV": {"r²SCAN": -0.95, "HSE06": -0.97, "PBEsol": -0.87}, "initial-state_part_in_r²SCAN_eV": -1.19, "final-state_part_in_r²SCAN_eV": 0.24}, {"from": "free Hf(NMe2)4's Hf bonded to 4 N", "eV": {"r²SCAN": 0.24, "HSE06": 0.23, "PBEsol": 0.22}, "initial-state_part_in_r²SCAN_eV": 0.93, "final-state_part_in_r²SCAN_eV": -0.69}], "in_r²SCAN": {"bader_charge_without_and_with_the_hole_e": [2.48, 2.58], "species'_gain_of_bader_electrons_with_the_hole": 0.58, "correction_for_the_hole's_images_already_included_eV": 3.4}}, {"line": "N 1s", "atom": "N2", "which_is": "N in C2H6HfN, bonded to 2 C and Hf", "atoms_like_it_with_itself": 1, "bond_lengths_ang": {"C": [1.45, 1.45], "Hf": [2.03]}, "height_over_the_clean_face's_outermost_heavy_atom_ang": 2.8, "binding_energy_eV": {"r²SCAN": 402.35, "HSE06": 402.41, "PBEsol": 402.48}, "shifts": [{"from": "free Hf(NMe2)4's N bonded to 2 C and Hf", "eV": {"r²SCAN": -0.61, "HSE06": -0.59, "PBEsol": -0.65}, "initial-state_part_in_r²SCAN_eV": 0.2, "final-state_part_in_r²SCAN_eV": -0.81}], "in_r²SCAN": {"bader_charge_without_and_with_the_hole_e": [-1.33, -1.21], "species'_gain_of_bader_electrons_with_the_hole": 0.24, "correction_for_the_hole's_images_already_included_eV": 3.7}}, {"line": "C 1s", "atom": "C3", "which_is": "C in C2H6HfN, bonded to 3 H and N", "atoms_like_it_with_itself": 2, "bond_lengths_ang": {"H": [1.09, 1.1, 1.1], "N": [1.45]}, "height_over_the_clean_face's_outermost_heavy_atom_ang": 3.9, "binding_energy_eV": {"r²SCAN": 290.19, "HSE06": 290.23, "PBEsol": 290.15}, "shifts": [{"from": "free Hf(NMe2)4's C bonded to 3 H and N (the mean of 8 such atoms, at 290.92 eV in r²SCAN, which lie from 290.85 to 290.98)", "eV": {"r²SCAN": -0.72, "HSE06": -0.71, "PBEsol": -0.75}, "initial-state_part_in_r²SCAN_eV": -0.04, "final-state_part_in_r²SCAN_eV": -0.68}], "in_r²SCAN": {"bader_charge_without_and_with_the_hole_e": [0.37, -0.75], "species'_gain_of_bader_electrons_with_the_hole": 0.16, "correction_for_the_hole's_images_already_included_eV": 3.87}}, {"line": "O 1s", "atom": "O4", "which_is": "surface O bonded to 2 Hf, and to Hf of the species", "atoms_like_it_with_itself": 2, "bond_lengths_ang": {"Hf": [2.03, 2.13], "species Hf": [2.09]}, "height_over_the_clean_face's_outermost_heavy_atom_ang": -0.1, "binding_energy_eV": {"r²SCAN": 534.9, "HSE06": 534.93, "PBEsol": 535.03}, "shifts": [{"from": "the substrate's own line", "eV": {"r²SCAN": -0.41, "HSE06": -0.38, "PBEsol": -0.38}, "initial-state_part_in_r²SCAN_eV": -0.54, "final-state_part_in_r²SCAN_eV": 0.13}], "in_r²SCAN": {"bader_charge_without_and_with_the_hole_e": [-1.29, -0.78], "range_of_the_like_atoms'_initial-state_shifts_from_this_one_eV": [0.0, 0.2], "correction_for_the_hole's_images_already_included_eV": 3.2}}, {"line": "O 1s", "atom": "O5", "which_is": "surface O bonded to 2 Hf, and to Hf of the species", "atoms_like_it_with_itself": 1, "bond_lengths_ang": {"Hf": [2.09, 2.11], "species Hf": [2.08]}, "height_over_the_clean_face's_outermost_heavy_atom_ang": -0.2, "binding_energy_eV": {"r²SCAN": 535.48, "HSE06": 535.51, "PBEsol": 535.57}, "shifts": [{"from": "the substrate's own line", "eV": {"r²SCAN": 0.17, "HSE06": 0.2, "PBEsol": 0.17}, "initial-state_part_in_r²SCAN_eV": 0.03, "final-state_part_in_r²SCAN_eV": 0.14}], "in_r²SCAN": {"bader_charge_without_and_with_the_hole_e": [-1.32, -0.8], "correction_for_the_hole's_images_already_included_eV": 3.19}}, {"line": "Hf 4f7/2", "atom": "Hf6", "which_is": "surface Hf bonded to 6 O", "atoms_like_it_with_itself": 1, "bond_lengths_ang": {"O": [1.99, 2.0, 2.11, 2.14, 2.17, 2.21]}, "height_over_the_clean_face's_outermost_heavy_atom_ang": -1.6, "binding_energy_eV": {"r²SCAN": 21.4, "HSE06": 21.42, "PBEsol": 21.02}, "shifts": [{"from": "the substrate's own line", "eV": {"r²SCAN": 0.01, "HSE06": 0.03, "PBEsol": 0.01}, "initial-state_part_in_r²SCAN_eV": -0.19, "final-state_part_in_r²SCAN_eV": 0.2}], "in_r²SCAN": {"bader_charge_without_and_with_the_hole_e": [2.62, 2.77], "correction_for_the_hole's_images_already_included_eV": 3.03}}, {"line": "O 1s", "atom": "O7", "which_is": "surface O bonded to Hf, and to Hf of the species", "atoms_like_it_with_itself": 1, "bond_lengths_ang": {"Hf": [2.01], "species Hf": [1.94]}, "height_over_the_clean_face's_outermost_heavy_atom_ang": 0.7, "binding_energy_eV": {"r²SCAN": 534.27, "HSE06": 534.26, "PBEsol": 534.43}, "shifts": [{"from": "the substrate's own line", "eV": {"r²SCAN": -1.03, "HSE06": -1.05, "PBEsol": -0.97}, "initial-state_part_in_r²SCAN_eV": -1.12, "final-state_part_in_r²SCAN_eV": 0.09}], "in_r²SCAN": {"bader_charge_without_and_with_the_hole_e": [-1.24, -0.74], "correction_for_the_hole's_images_already_included_eV": 3.3}}], "agreement_of_the_functionals": {"shifts_whose_sign_they_agree_on": 7, "shifts_whose_sign_they_disagree_on": 0, "other_shifts_within_0.1_eV_of_zero_in_one_or_more": 1, "their_mean_span": "0.05 eV, or 9% of the shifts' mean size"}, "clean_face's_top_atoms'_binding_energies_in_r²SCAN_eV": ["O bonded to H and 2 Hf, 0.0 Å deep: 536.45", "Hf bonded to 6 O, 1.2 Å deep: 21.38", "Hf bonded to 7 O, 1.5 Å deep: 21.54", "O bonded to 2 Hf, 0.3 Å deep: 534.67", "O bonded to 3 Hf, 1.7 Å deep: 535.20", "O bonded to 4 Hf, 2.8 Å deep: 535.68", "O bonded to H and 2 Hf, 0.7 Å deep: 536.60"], "structure": {"about": "In Å, with z along the outward normal. The atoms with lines are numbered, and the rest of the species and the slab's nearest atoms follow.", "cell_ang": [[10.179, 0.0, 0.0], [0.0, 10.368, 0.0], [0.0, 0.0, 26.0]], "atoms": ["Hf1 0.00 0.00 0.00", "N2 0.24 -0.46 1.96", "C3 -0.65 -0.04 3.03", "O4 1.46 -1.17 -0.93", "O5 1.18 1.36 -1.05", "Hf6 -4.79 -2.44 -2.42", "O7 -1.62 1.06 -0.18", "C 1.32 -1.29 2.47", "H 1.97 -1.62 1.65", "H 1.94 -0.75 3.20", "H 0.93 -2.19 2.97", "H -1.46 0.57 2.64", "H -1.09 -0.91 3.54", "H -0.11 0.54 3.79", "O -3.86 -3.63 -1.13", "O -6.50 -3.44 -2.67", "Hf -2.46 0.39 -1.87", "Hf 2.50 0.14 -2.09", "O -1.07 -1.14 -1.38", "O -3.26 -1.20 -3.19", "Hf 0.38 2.83 -2.34", "Hf 0.34 -2.38 -2.29", "O -5.83 -0.78 -1.56", "O -5.52 -1.69 -4.31", "O -3.71 -3.89 -3.69", "H 2.17 3.24 -0.44", "H -2.96 -7.15 -0.34", "O 1.91 -1.25 -3.45", "O 1.60 3.89 -0.86", "O 1.39 1.27 -3.65", "O -1.30 1.74 -2.75", "H -5.19 0.00 -1.34", "O 1.07 -3.88 -1.17", "O -4.20 1.14 -1.22", "O 3.67 1.77 -2.61", "Hf -2.67 -4.93 -2.05", "Hf -7.22 -2.78 -4.65", "O -3.50 -6.56 -0.89"]}, "run_times": ["the ground state of a slab in VASP, in PBEsol and then r²SCAN and then HSE06, with its answer to a field (127 atoms): 2,134 s on 16 vCPUs (Intel Xeon).", "a core hole of a slab in VASP, in PBEsol and then r²SCAN and then HSE06, 7 runs (127 atoms): 1,053 to 2,054 s each on 16 vCPUs (AMD EPYC, Intel Xeon)."]}